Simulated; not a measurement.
{"formula": "LiLaCe2N4", "space_group": "Cmcm", "property": "electric field gradients and quadrupole couplings", "method": {"name": "r²SCAN", "program": "dft", "known_error": "In our tests on 74 crystals, 83 quadrupole couplings of various elements lay typically 10% from the measured ones, and within 25% four times in five, though small ones can be far off."}, "notes": ["The gradients are for atoms at rest. Vzz is the tensor's principal value of largest size. A coupling is the size of eQVzz/h, for the isotope's tabulated quadrupole moment Q (Stone, IAEA, INDC(NDS)-0833, 2021). A site's number counts its element's sites in the structure's order.", "Spin–orbit coupling is left out, which can move the gradients at and beside Ce. In our tests it moved some heavy elements' by next to nothing, and Bi's in Bi₂Se₃ by over half."], "values": {"sites": {"Li": {"Vzz_1e21_V_per_m2": 0.104, "asymmetry": 0.04, "isotope": "7Li", "quadrupole_coupling_size_MHz": 0.101, "highest_NQR_line_MHz": 0.05}, "La": {"Vzz_1e21_V_per_m2": 8.98, "asymmetry": 0.29, "isotope": "139La", "quadrupole_coupling_size_MHz": 44.7, "highest_NQR_line_MHz": 9.5}, "Ce": {"Vzz_1e21_V_per_m2": 11.8, "asymmetry": 0.36}, "N1": {"Vzz_1e21_V_per_m2": 3.52, "asymmetry": 0.15, "Vzz_axis": "at 90° to its shortest bond (to Ce)", "isotope": "14N", "quadrupole_coupling_size_MHz": 1.74, "highest_NQR_line_MHz": 1.37}, "N2": {"Vzz_1e21_V_per_m2": -1.2, "asymmetry": 0.49, "Vzz_axis": "along c", "isotope": "14N", "quadrupole_coupling_size_MHz": 0.591, "highest_NQR_line_MHz": 0.515}, "N3": {"Vzz_1e21_V_per_m2": -1.54, "asymmetry": 0.71, "Vzz_axis": "towards a neighbouring Li", "isotope": "14N", "quadrupole_coupling_size_MHz": 0.76, "highest_NQR_line_MHz": 0.705}}}, "structure": {"cell": {"a": 3.57, "b": 11.562, "c": 11.541}, "sites": [["Li", "4c", 0, 0.162, 0.25], ["La", "4c", 0, 0.897, 0.25], ["Ce", "8f", 0, 0.368, 0.5582], ["N", "4a", 0, 0, 0], ["N", "4c", 0, 0.5519, 0.25], ["N", "8f", 0, 0.2618, 0.1118]], "relaxed_in": "r²SCAN", "starting_structure": "a calculated one from the Alexandria database"}, "ground_state": {"method": "r²SCAN", "program": "dft", "energy_above_hull_meV_per_atom": 0, "magnetic_order": "none"}, "notes_on_the_results": {"notes": ["By Löwdin's projections, N1's p orbital along the axis of Vzz holds 1.31 electrons, and the two across it 1.37 each on average; N2's p orbital along the axis of Vzz holds 1.38 electrons, and the two across it 1.40 each on average; N3's p orbital along the axis of Vzz holds 1.42 electrons, and the two across it 1.35 each on average. These counts move charge from anions to cations, so they compare only between sites with like neighbours, and to about 0.03 electron. In our tests an imbalance of under 0.2 electron followed the gradient poorly.", "The remaining notes are on the crystal's structure and ground state.", "At its size, the gap in r²SCAN is typically 20 to 40% too narrow, by our tests, and can be under half the real one."]}, "run_times": {"this_property": ["r²SCAN single point with electric field gradients (16 atoms, 192 k-points): 85 s on 4 vCPUs (Intel Xeon).", "r²SCAN single point (16 atoms, 192 k-points): 90 s on 4 vCPUs (Intel Xeon).", "Together these used 12 vCPU-minutes."]}}